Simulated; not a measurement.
{"formula": "YBiIrO6", "space_group": "P-31c", "property": "effective masses", "method": {"name": "r²SCAN without spin–orbit coupling or phonons, as the bare bands' conductivity masses, averaged over each edge's carriers at 300 K", "program": "The DFT code and BoltzTraP2 26.3.1", "known_error": "We have no test on magnets, whose masses depend strongly on the functional."}, "notes": ["A carrier's mass is the harmonic mean over directions.", "The distance to the next band is the least at one k-point, among the states within 0.1 eV of the edge.", "Spin–orbit coupling on its heavy atoms can change the masses markedly.", "The moments are held in their order, which a real crystal may have lost at 300 K. Another order, even of nearly the same energy, can halve or double a heavy mass.", "Coordinates of k are in the reciprocal axes of the conventional cell.", "The remaining notes are on the crystal's structure and ground state.", "The ground state's two gaps alone don't show whether spin–orbit coupling has inverted the bands.", "With spin–orbit coupling a gap in r²SCAN is usually too narrow, unless the bands are inverted, so it needn't be nearer the real one than the gap without.", "The magnetic orders were compared without spin–orbit coupling, which is strong on Ir, and can change which is lowest.", "r²SCAN can choose the wrong magnetic order, or give one to a crystal that really has none."], "caution": "Some of these results are doubtful; see the notes after them.", "values": {"electron_mass_mₑ": 2.3, "electron_masses_by_direction_mₑ": {"in the ab plane": 2.1, "along c": 3.2}, "electron_density_of_states_mass_mₑ": 6.7, "effective_density_of_conduction_states_at_300_K_per_cm3": 4.4e+20, "conduction_bottom_at": "near k = (0.23, 0, 0)", "distance_to_the_next_conduction_band_of_its_spin_eV": 0.04, "hole_mass_mₑ": 0.63, "hole_masses_by_direction_mₑ": {"in the ab plane": 0.59, "along c": 0.74}, "hole_density_of_states_mass_mₑ": 0.6, "effective_density_of_valence_states_at_300_K_per_cm3": 1.2e+19, "valence_top_at": "Γ", "distance_to_the_next_valence_band_of_its_spin_eV": 0.57}, "structure": {"cell": {"a": 5.529, "c": 9.447}, "sites": [["Y", "2c", "1/3", "2/3", 0.25], ["Bi", "2b", 0, 0, 0], ["Ir", "2d", "2/3", "1/3", 0.25], ["O", "12i", 0.0413, 0.3787, 0.6346]], "relaxed_in": "r²SCAN", "starting_structure": "a calculated one from the Alexandria database"}, "ground_state": {"method": "r²SCAN", "program": "dft", "energy_above_hull_meV_per_atom": 85, "magnetic_order": "antiferromagnetic"}, "notes_on_the_results": {"notes": ["HSE06 puts the conduction bottom at L, so the electrons' masses may differ from these.", "The gap of these bands, 0.33 eV, is well under HSE06's, 0.86, but HSE06 can overstate the gaps of such compounds, so either may be the nearer.", "The real crystal may be a metal, without these band edges.", "The remaining notes are on the crystal's structure and ground state.", "Without a U, the gap in r²SCAN of a compound with moments on an open d shell can be several times too narrow."]}, "run_times": {"this_property": ["r²SCAN single point with band energies, 6 runs (18 atoms, 196 k-points, spin-polarised): from 12 s (bands at 1 k-point) to 82 s (bands at 320 k-points) on 16 vCPUs (AMD EPYC), summing to 4.5 min.", "BoltzTraP2, band interpolation and Boltzmann transport (18 atoms, 10 bands, 353 irreducible k-points): 8 s on 4 vCPUs (Intel Xeon).", "Together these used 72 vCPU-minutes."]}}